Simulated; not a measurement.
{"formula": "Yb2CuOsO6", "space_group": "C2/m", "property": "plasma frequency and Fermi velocity", "method": {"name": "r²SCAN+U (U = 3 eV on Cu)", "program": "The DFT code and BoltzTraP2 26.3.1", "known_error": "In our tests on 28 metals, its plasma frequencies missed the measured ones by 13% in the median and were mostly too high, most of all in the magnets Fe and FeSn, at 1.7 and 2.6 times the measured."}, "notes": ["BoltzTraP2 interpolated the bands from 680 irreducible k-points. The sums over the Fermi surface are at 300 K, without spin–orbit coupling. The plasma frequency is Drude's, unscreened. All electrons are taken to have one mean free path λ, which isn't calculated. Correlations that make electrons heavier are left out.", "These figures depend on the U, and this method can leave a real Mott insulator metallic.", "These are the figures of the magnetic order that is given, and can change much with that order.", "The remaining notes are on the crystal's structure and ground state.", "r²SCAN binds trivalent Yb too weakly, by about 0.6 eV for each Yb atom beyond its usual error, and divalent YbCl₂ by 0.4, in our tests against measurement. It also puts Yb's filled 4f levels too high, which narrows the gap of a compound of divalent Yb or closes it.", "The magnetic orders were compared without spin–orbit coupling, which is strong on Os, and can change which is lowest.", "r²SCAN+U can choose the wrong magnetic order, or give one to a crystal that really has none."], "caution": "The crystal's structure or ground state is in some doubt; see the notes after the results.", "structure": {"cell": {"a": 9.876, "b": 5.303, "c": 5.262, "beta": 120.02}, "sites": [["Yb", "4i", 0.2458, 0, 0.7141], ["Cu", "2a", 0, 0, 0], ["Os", "2d", 0, 0.5, 0.5], ["O", "4i", 0.2885, 0, 0.1644], ["O", "8j", 0.0755, 0.2485, 0.324]], "relaxed_in": "r²SCAN+U (U = 3 eV on Cu)", "starting_structure": "a calculated one from the Alexandria database"}, "values": {"plasma_frequency_eV": 0.44, "rms_fermi_velocity_1e5_m_per_s": 0.23, "resistivity_times_mean_free_path_1e-16_ohm_m2": 75.3, "lowest_plasma_frequency_eV": 0.28, "highest_plasma_frequency_eV": 0.52, "resistivity_times_mean_free_path_along_best_axis_1e-16_ohm_m2": 59.9, "resistivity_times_mean_free_path_along_worst_axis_1e-16_ohm_m2": 118}, "ground_state": {"method": "r²SCAN+U", "program": "dft", "energy_above_hull_meV_per_atom": 84, "magnetic_order": "antiferromagnetic"}, "notes_on_the_results": {"notes": ["The plasma frequency is 0.52 eV along b, 0.48 at 5° from c and 0.28 at 5° from the normal to the bc plane, with a root mean square of 0.44. On their own k-mesh, these sums have 1.66 states per eV and atom at the Fermi level.", "The resistivity times λ is 59.9 × 10⁻¹⁶ Ω m² at 12° from c, 68.0 along b and 118 at 12° from the normal to the bc plane, with a harmonic mean of 75.3.", "The remaining notes are on the crystal's structure and ground state.", "The crystal comes out as a metal with its U, which suits insulators: a U favours moments, and an order of charges or orbitals that would open a gap can be missed."]}, "run_times": {"this_property": ["r²SCAN+U single point with band energies, 10 runs (20 atoms, 432 k-points, spin-polarised): from 2.4 min (bands at 255 k-points) to 40 min (bands at 100 k-points) on 16 vCPUs, summing to 3.0 h.", "BoltzTraP2, band interpolation and Boltzmann transport, 3 runs (20 atoms, 10 bands): from 3 s (255 irreducible k-points) to 4 s (680 irreducible k-points) on 4 vCPUs (AMD EPYC), summing to 11 s.", "Together these used 49 vCPU-hours."]}}